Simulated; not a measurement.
{"formula": "TlBiCdBr6", "space_group": "P-31c", "property": "Bader charges", "method": {"name": "r²SCAN+rVV10, with Bader's analysis of the density", "program": "our DFT code", "known_error": "In our tests on over 100 crystals, our DFT code's and VASP's mean charges of an element differed by 0.01 e in the median, and by about 0.3 e at most, in perchlorates, where our DFT code's match a calculation with all the electrons."}, "notes": ["A Bader charge is not an oxidation state: in a salt it's usually smaller, and in an alloy it also counts how the atoms share the space.", "Our own script averages the atoms' charges, and gives any maximum of the density on a bond between two like atoms of a non-metal or metalloid to those atoms.", "The values leave out spin–orbit coupling.", "The remaining notes are on the crystal's structure and ground state.", "Without spin–orbit coupling, the gap in r²SCAN+rVV10 of a compound of Pb, Bi or Po can be far wider than the real one, as it is in PbTe and Bi₂Te₃.", "With spin–orbit coupling a gap in r²SCAN+rVV10 is usually too narrow, so it needn't be nearer the real one than the gap without."], "values": {"mean_charges_e": {"Tl": 0.72, "Bi": 1.53, "Cd": 1.1, "Br": -0.56}, "mean_basin_volumes_Å3": {"Tl": 32.8, "Bi": 22.1, "Cd": 17.1, "Br": 39.7}}, "structure": {"cell": {"a": 7.262, "c": 13.895}, "sites": [["Tl", "2b", 0, 0, 0], ["Bi", "2c", "1/3", "2/3", 0.25], ["Cd", "2d", "2/3", "1/3", 0.25], ["Br", "12i", 0.0097, 0.3753, 0.6318]], "relaxed_in": "r²SCAN+rVV10", "starting_structure": "a calculated one from the Alexandria database"}, "ground_state": {"method": "r²SCAN+rVV10", "program": "our DFT code", "energy_above_hull_meV_per_atom": 33, "magnetic_order": "none"}, "notes_on_the_results": {"notes": ["The basins leave out 2% of the cell, where the density is under 0.001 electrons per bohr³."]}, "run_times": {"this_property": ["Our DFT code, r²SCAN+rVV10 single point with Bader charges (18 atoms, 75 k-points): 13 s on 16 vCPUs (Intel Xeon)."]}}